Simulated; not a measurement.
{"formula": "C17H17ClN2O3", "space_group": "P-1", "property": "point defect", "of": {"defect": "H vacancy", "site": ["H", "2i", 0.1368, 0.5654, 0.3114]}, "method": {"name": "HSE06 supercell at one k-point, with the atoms held where r²SCAN+rVV10 left them after a search in PBEsol, and corrected for its size", "program": "VASP 6.6.1, with our DFT code for the band gap and the permittivities, and pydefect 0.10.1 for the correction"}, "notes": ["The remaining notes are on the crystal's structure and ground state.", "In a crystal of molecules, the gap in r²SCAN+rVV10 was typically 35 to 45% narrower than by G₀W₀ in our tests."], "caution": "Some of these results are doubtful; see the notes after them.", "structure": {"cell": {"a": 8.297, "b": 9.509, "c": 11.107, "alpha": 112.41, "beta": 97.36, "gamma": 106.4}, "sites": [["C", "2i", 0.0124, 0.4633, 0.2704], ["C", "2i", 0.1009, 0.9589, 0.3169], ["C", "2i", 0.0781, 0.1029, 0.6707], ["C", "2i", 0.1038, 0.5289, 0.8399], ["C", "2i", 0.1259, 0.2681, 0.6715], ["C", "2i", 0.1493, 0.6498, 0.9719], ["C", "2i", 0.1649, 0.3999, 0.8151], ["C", "2i", 0.1788, 0.8751, 0.6742], ["C", "2i", 0.1951, 0.0293, 0.665], ["C", "2i", 0.2527, 0.6448, 0.0776], ["C", "2i", 0.3127, 0.2299, 0.1803], ["C", "2i", 0.3006, 0.1063, 0.235], ["C", "2i", 0.2668, 0.3942, 0.922], ["C", "2i", 0.2786, 0.2976, 0.611], ["C", "2i", 0.311, 0.5158, 0.0527], ["C", "2i", 0.307, 0.4174, 0.5648], ["C", "2i", 0.3934, 0.2189, 0.6141], ["H", "2i", 0.0132, 0.2681, 0.6091], ["H", "2i", 0.0404, 0.3517, 0.2312], ["H", "2i", 0.0449, 0.533, 0.6456], ["H", "2i", 0.045, 0.8035, 0.661], ["H", "2i", 0.1001, 0.7486, 0.9914], ["H", "2i", 0.1368, 0.5654, 0.3114], ["H", "2i", 0.2083, 0.1826, 0.0887], ["H", "2i", 0.2378, 0.8042, 0.604], ["H", "2i", 0.3079, 0.3419, 0.2556], ["H", "2i", 0.2855, 0.7403, 0.179], ["H", "2i", 0.3148, 0.9961, 0.1647], ["H", "2i", 0.3139, 0.2943, 0.9033], ["H", "2i", 0.3976, 0.155, 0.3307], ["H", "2i", 0.4372, 0.2593, 0.155], ["H", "2i", 0.3915, 0.5101, 0.1343], ["H", "2i", 0.3867, 0.8263, 0.4136], ["H", "2i", 0.4094, 0.666, 0.4484], ["O", "2i", 0.1271, 0.0579, 0.2573], ["O", "2i", 0.2137, 0.9141, 0.3545], ["O", "2i", 0.3586, 0.0965, 0.6526], ["N", "2i", 0.3212, 0.5173, 0.5265], ["N", "2i", 0.4555, 0.755, 0.4183], ["Cl", "2i", 0.3004, 0.9232, 0.8412]], "relaxed_in": "r²SCAN+rVV10", "starting_structure": "a measured one from the Crystallography Open Database"}, "values": {"host_band_gap_eV": 3.48, "stable_charges": [1, 0], "transition_levels": [{"charges": "+1/0", "above_valence_band_eV": 0.46, "below_conduction_band_eV": 3.02}]}, "ground_state": {"method": "r²SCAN+rVV10", "program": "our DFT code", "energy_above_hull_meV_per_atom": 246, "magnetic_order": "none"}, "notes_on_the_results": {"notes": ["Charges from +3 to −1 were calculated, in a supercell of 160 atoms whose images lie 10.7 Å apart. There, at one mean-value k-point, away from Γ, VASP relaxed ten defect structures with PBEsol, and then, with r²SCAN+rVV10, the best at each charge that the defect held. A relaxation stops, often at its first step in the second functional, once it is predicted to gain under 4 meV more in the first or 8 meV in the second, and that gain is counted. One that runs out of steps may have up to 50 meV left. The size correction (after Kumagai and Oba) uses a static permittivity of 3.1 to 3.6 by axis. Of three sites it is on the one that is lowest at a charge of +1, by 0.82 and 1.42 eV in PBEsol. Its other charges were started only there, and on another site its levels may differ. Of the 17 sites that H has, only three were calculated.", "VASP then ran HSE06 on three of the defect's structures and on the perfect cell, with the atoms held. Those are the states that were stable in r²SCAN or might become so, and the hybrid hasn't tested any other charge. The valence-band top is the perfect cell's highest level, moved by r²SCAN's step from its k-point to the true top, and the gap of 3.5 eV is HSE06's by our DFT code.", "As the Fermi level rises through the gap, the defect's charge goes from +1 to 0. (+1/0) lies 0.46 eV above the valence-band top and 3.02 eV below the conduction-band bottom. No negative state was found to be stable in the gap (though −1 misses by under 0.01 eV).", "Counting from the valence-band top, the study from r²SCAN+rVV10's energies, in the same gap, has (+1/0) at 0.38 eV; (0/−1) at 3.26 eV. Not all of that study's levels are settled.", "At a charge of +1, its nearest C (at first 1.09 Å away) moves about 0.15 Å outwards. At a charge of 0, with one unpaired electron and 37% of the atoms' spin on one C, its nearest C (at first 1.09 Å away) moves about 0.05 Å outwards.", "HSE06 often makes so wide a gap too narrow, by a few tenths of an eV or, in the widest, by over 2 eV, so levels may lie further from one edge or both than is given, and one just inside the true gap may be missed.", "The remaining notes are on the crystal's structure and ground state.", "The crystal's relaxation moved far from the starting structure.", "Its volume ends 8% smaller than in the measured structure from which it began. The calculation leaves out thermal and zero-point expansion."], "on_the_method": {"known_error": "This sort of defect wasn't checked systematically, but donors' levels deeper than 0.1 eV were 0.3 eV from measured ones on average, and anion vacancies' 0.5 eV."}}, "run_times": {"this_property": ["Our DFT code, r²SCAN single point, 2 runs (80 atoms): 20 s (60 k-points) and 29 s (12 k-points) on 16 vCPUs.", "Our DFT code, r²SCAN single point with band energies, 3 runs (80 atoms): from 35 s (12 k-points, bands at 81 k-points) to 62 s (12 k-points, bands at 70 k-points) on 16 vCPUs, summing to 2.5 min.", "Our DFT code, HSE06 single point with band energies (80 atoms, 12 k-points, bands at 4 k-points): 6.3 min on 32 vCPUs (Intel Xeon).", "Our DFT code, r²SCAN DFPT Γ-point phonons, permittivity and Born charges with their ground state (80 atoms, 36 k-points, further k-points of its own for the field's response): 36 min on 16 vCPUs (Intel Xeon).", "pydefect, finite-size charge corrections, 11 runs: 2 to 4 s each on 4 vCPUs, summing to 30 s.", "Its runs, timed or not, include those on the perfect crystal, and the semilocal search for the defect's structures."]}}